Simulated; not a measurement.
{"formula": "V3Cr2Al2", "space_group": "R-3m", "property": "magnetocrystalline anisotropy and orbital moments", "method": {"name": "r²SCAN with spin–orbit coupling, in the projected form, by second variation, summed by tetrahedra", "program": "dft", "known_error": "On 20 ferromagnetic metals in our tests, given their measured structures and orders, it had the measured easy direction for 16 and the anisotropy constant within a factor of two for 10, but another order can reverse its sign. r²SCAN has no unique form for spins that can tilt. On 60 random magnets with small cells, in the DFT code but with smearing, older PAW data and coarser k-meshes, the spin–orbit part in its multicollinear form, which we trust less, differed from the projected form's by a median of 21%, and had the other sign for 6. In the projected form, second variation came within 10% of self-consistent runs for 56 of the 58 of those that had both."}, "notes": ["The anisotropy is for 0 K, and includes the dipolar energy. We haven't tested the orbital moments against measurements.", "The remaining notes are on the crystal's structure and ground state.", "r²SCAN puts the magnetic metals Cr, Fe and Co too low in energy beside many of their compounds, so one that has been made can seem unstable, most of all where that element is among its competing phases.", "r²SCAN can give a metal moments that are too large, or that the real one lacks, and can choose the wrong order."], "values": {"anisotropy_constant_MJ_per_m3": -0.32, "anisotropy_energy_meV_per_magnetic_atom": -0.038, "easy_plane_at_right_angles_to": "c", "direction_is_clear_of_the_k_point_error": true, "spin_magnetisation_T": 0.15, "orbital_moments_μB": {"spins along c": {"V1": -0.015, "V2": -0.01, "Cr": -0.009}, "spins along a": {"V1": -0.018, "V2": -0.01, "Cr": -0.007}}}, "structure": {"cell": {"a": 4.264, "c": 18.303}, "sites": [["V", "3a", 0, 0, 0], ["V", "6c", 0, 0, 0.1496], ["Cr", "6c", 0, 0, 0.2836], ["Al", "6c", 0, 0, 0.4255]], "relaxed_in": "r²SCAN", "starting_structure": "a calculated one from the Alexandria database"}, "ground_state": {"method": "r²SCAN", "program": "dft", "energy_above_hull_meV_per_atom": 53, "magnetic_order": "ferrimagnetic"}, "notes_on_the_results": {"notes": ["In the calculated order, spins are opposed in all of the Cr–V2 pairs at 2.45 Å and in none of the V2–V2 pairs at 2.54 Å. An element's sites are numbered as they come in the structure. The real crystal's pattern can be another.", "Spin–orbit coupling is added to the collinear state by second variation. In r²SCAN the spin moments within atomic spheres are V1 −1.40, V2 −0.90, Cr 2.28 μB. The magnetic atoms are taken to be those of V1, V2 and Cr.", "The spins lie in the plane at right angles to c. Along c they cost 0.0383 meV per magnetic atom more, so K = −0.320 MJ/m³, to within about 0.004 from the k-points and how they are summed.", "In meV per magnetic atom, the energy along a less that along c is made of −0.0345 from spin–orbit coupling in second variation with smearing, −0.0009 from removing the smearing and −0.0029 from the dipolar fields between the atoms (without a sample's shape). Half the change in each element's spin–orbit energy is V −0.0172, Cr −0.0171, Al −0.0003. That splits what two elements cause together equally between them, and would add up to the first part if second order were exact.", "Orbital moments are means over a site's atoms, projected on orthogonalised (Löwdin) atomic orbitals, in second variation, and positive where parallel to the atom's spin.", "The anisotropy field 2|K|/M would be 5.4 T, but no field, magnetic hardness or energy product is given as a value where μ₀M is under 0.2 T.", "The dipolar part is summed over the spin density of the run without spin–orbit coupling. It leaves out each atom's field on itself, taking an atom to be all the points that lie nearest to it. With touching spheres as the atoms, it would be −0.0033 meV per magnetic atom, in place of −0.0029.", "In its projected form, r²SCAN sees the spin density only along the direction that is being tested, so a tilt of the spins away from that direction has no exchange field.", "The finest k-mesh has 3,136 points. The directions' energies are summed on it by tetrahedra, which have no smearing but converge more slowly with the k-mesh. The density, the spin and orbital moments and the elements' shares have a Gaussian smearing of 0.1 eV. The PAW data and the cutoff, of 528 eV, are the defaults of the DFT code."]}, "run_times": {"this_property": ["r²SCAN single point (7 atoms, 392 k-points, spin-polarised): 18 s on 4 vCPUs (Intel Xeon).", "NumPy and SciPy, dipolar sum over the spin density: 5 s on 4 vCPUs (Intel Xeon).", "r²SCAN single point with force-theorem magnetic anisotropy, continued from the converged state, 2 runs (7 atoms, 392 k-points, spin-polarised): 45 s and 2.1 min (3,136-point k-mesh for the non-self-consistent bands) on 4 vCPUs (Intel Xeon).", "Together these used 13 vCPU-minutes."]}}